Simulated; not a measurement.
{"formula": "Zr3Ti3N", "space_group": "Fd-3m", "property": "orbital make-up of the electronic states", "method": {"name": "r²SCAN, with Löwdin's projections of the states", "program": "our DFT code", "known_error": "In our tests on 61 crystals, our DFT code and VASP agreed within 0.05 eV on a centre and 1 point on a share nine times in ten, but another choice of orbitals often changes a share by 10 to 60% of itself, and typically moves a centre by 0.1 eV, or by 0.3 for an early metal's d and 0.7 for a metal's p."}, "notes": ["Our DFT code projects the states on free atoms' orbitals, made orthogonal by Löwdin's method, and our own script averages over energy, so counts and shares are approximate.", "A shell's centre is the mean energy of the middle 80% of its filled states, over all its element's atoms, and its marks are the means around their 10% and 90% points. Its count includes its share of the bonds, so a formally empty shell has one too.", "What a shell has below the lowest energy that is counted, as in the 2s bands of N, O and F, is left out, so its count can be short.", "Energies are from the Fermi level, and states are counted down to −12 eV. A shell may have gaps between its marks, so its centre is a mean and needn't be a level. Weight in a distant band can pull a mark far out, and the centre too.", "Densities of states are of both spins, and are converged to about 5%, except beside narrow peaks and in dips. Those at the Fermi level are averaged over about 0.1 eV, so beside a steep edge they take in its tail.", "The rest of the states lies in shells that aren't named, such as most elements' outer s, or in no orbital, as between the atoms. Most metals' empty p shells aren't projected on, so their neighbours' counts and shares take in part of that weight.", "The remaining notes are on the crystal's structure and ground state.", "r²SCAN can give a metal moments that are too large, or that the real one lacks, and can choose the wrong order."], "structure": {"origin_choice": 2, "cell": {"a": 12.529}, "sites": [["Zr", "48f", 0.4444, 0.125, 0.125], ["Ti", "16c", 0, 0, 0], ["Ti", "32e", 0.207, 0.207, 0.207], ["N", "16d", 0.5, 0.5, 0.5]], "relaxed_in": "r²SCAN", "starting_structure": "a calculated one from the Alexandria database"}, "values": {"filled_shells": {"Zr 4d": {"electrons_per_atom": 2.9, "centre_eV": -1.61, "lower_mark_eV": -4.4, "upper_mark_eV": -0.3}, "Ti 3d": {"electrons_per_atom": 2.9, "centre_eV": -0.99, "lower_mark_eV": -2.2, "upper_mark_eV": -0.2}, "N 2p": {"electrons_per_atom": 4.1, "centre_eV": -4.27, "lower_mark_eV": -5.2, "upper_mark_eV": -2.8}}, "states_at_the_fermi_level_per_eV_per_atom": 0.77, "mean_states_per_eV_per_atom_in_ranges_from_the_fermi_level": {"−1.5 to 0 eV": 1.19, "−0.3 to 0 eV": 1.09, "0 to 0.3 eV": 0.82, "0 to 1.5 eV": 0.82}, "shares_at_the_fermi_level_percent": {"Ti 3d": 49, "Zr 4d": 34, "N 2p": 1, "the rest": 15}, "states_at_the_fermi_level_per_eV_per_atom_of_its_element": {"Zr 4d": 0.62, "Ti 3d": 0.88, "N 2p": 0.052}}, "ground_state": {"method": "r²SCAN", "program": "our DFT code", "energy_above_hull_meV_per_atom": 106, "magnetic_order": "ferromagnetic"}, "notes_on_the_results": {"notes": ["Within 1.5 eV of the Fermi level the density of states, per eV and atom and averaged over about 0.1 eV, is highest (1.61) at −0.45 eV. It stays above half of that from −1.23 to −0.03 eV. Within 1.5 eV of the Fermi level it is lowest (0.53) at +1.45 eV."]}, "run_times": {"this_property": ["Our DFT code, r²SCAN single point with density of states (28 atoms, 5×5×5 k-mesh, 9×9×9 k-mesh for the density of states, spin-polarised): 83 s on 16 vCPUs (AMD EPYC)."]}}